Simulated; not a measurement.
{"step": "Si3H8* → SiH3SiHSiH3* + H*", "covered_by": "Br*, 12 in the cell, or 7.9 a nm²", "face": "TaSi₂(10-12)", "about": "Part of a network of reactions for the thermal atomic layer deposition of TaSi2 on itself. The slab was cut from the crystal at rev-vdW-DF2's lattice (a = 4.800, c = 6.586 Å), and is 7.6 Å thick, with its lowest 52% of atoms held and Si outermost. In rev-vdW-DF2 it had the lowest surface energy of 24 endings of 6 low-index faces that aren't polar, each in its smallest cell, at chemical potentials midway between those of the film's equilibria with its two neighbouring solids. In rev-vdW-DF2's tests of this slab with Cl, CO and an adatom, a finer k-mesh than the energies' moved an energy of adsorption by up to 0.009 eV (0.6%), a wider cell (where the site was the same) by 0.01 eV (0.7%), and more held layers by 0.06 eV (3.8%), where the percentages are of those energies' mean size.", "method": "Plane-wave PAW DFT in our DFT code. rev-vdW-DF2 made the structures and vibrations, from starts that learned potentials proposed, and r²SCAN+rVV10, optB88-vdW and RPBE are single points on those structures. optB88-vdW is close kin to rev-vdW-DF2, so their agreement shows little. RPBE has no dispersion, so it binds large fragments too weakly, to the slab and to each other. A star marks what is adsorbed. Energies are electronic, with no zero-point energy unless they say so. PET-MAD ran with D3 dispersion. The slab is Ta27Si60, with its lowest 45 atoms held, in a cell of 1.53 nm² by 27.5 Å, with a dipole correction. Its k-mesh is 2×2 shifted for structures and 3×3 shifted for energies, which are extrapolated from a Gaussian smearing of 0.2 eV. Each energy had a search for lower electronic states. rev-vdW-DF2's also tested for a magnet, and the other methods have spin only where it found one. In a bond or a structure the slab's atoms are marked (s) and the layer's (l), and z is from the slab's highest atom under the layer alone. Atoms count as bonded within 1.22 times the sum of their covalent radii plus 0.1 Å, and hollows of different stacking aren't told apart. Wavenumbers are with the slab held still, so by the reduced mass the stretch of a bond to one of its atoms is too low, by up to about half where that atom is much the lighter. The layer is held still too, so the stretch of a heavy atom's bond to one of its light atoms can be several times too low. The layer's copies are spectators, and whatever the equation names is added to them. Every structure has that same count, which stay whole on the slab but are arranged anew, and its energy is taken against the layer alone, as its own search arranged it, which needn't be the lowest way. What is added can squeeze the spectators into the rest of a small cell, which can cost more than on a wide face at this coverage. Only a metal atom that is added, bare or in a complex, may bond to spectators, and not if one of its ligands is their like. Any other bond to one counts as another species, and so as another step. Whether such a layer would form, or last at a process's temperature, isn't tested here. Each reactant and product is at its lowest found, in a cell of its own with the whole layer. But Si3H8* was sought by landing the free molecule, so a lower form may lie behind a barrier. A path may pass through such a form, and the values still count from the given one.", "the_layer_alone_in_rev-vdW-DF2": {"copies_by_their_bonds": {"Br to 1 Si and 1 Ta": 6, "Br to 1 Si": 5, "Br to 1 Ta": 1}, "it_rebuilds_the_face": "It moves atoms of the slab by up to about 1.4 Å."}, "search": "The learned potential PET-MAD began 18 scans and 40 guesses with the bonds half made, tried tops in 112 further arrangements of the spectators, and refined the lowest. DFT tried 1 of its lowest paths, and a lower one may exist. Moves between sites, of the spectators too, are taken to be faster than the step.", "known_errors": ["Against 15 barriers of small molecules on Ru, Rh, Ir and NiAl, derived from measurements (three are those of functionals that match molecular beams, one of them RPBE), the mean absolute error was 0.41 eV (46% of the mean size) in rev-vdW-DF2, 0.50 (55%) in r²SCAN+rVV10, 0.35 (39%) in optB88-vdW and 0.16 (18%) in RPBE. On average rev-vdW-DF2 put the 7 from the gas 0.56 eV (77%) too low, the 5 splittings on the surface 0.29 eV (31%) too low and the 3 recombinations 0.28 eV (22%) too high. In rev-vdW-DF2, 29 differences between them of over 0.2 eV (0.87 on average) were 58% off, and 86% had the right sign. So rev-vdW-DF2 missed our pass mark (0.2 eV and 25%, with differences under 50% off and 85% right in sign). RPBE met it. Trends between faces are barely tested. No measured case had a halogen, a precursor or a large ligand, or was on Mo or a silicide.", "That check is of clean faces. Among spectators only two values were checked, water's binding among O on Ru and CO's barrier to burning among O on Rh (with 0.44 of a layer, against the measured 0.5), and the mean absolute error was 0.18 eV (20% of the mean size) in rev-vdW-DF2, 0.33 (37%) in r²SCAN+rVV10, 0.18 (21%) in optB88-vdW and 0.27 (30%) in RPBE. These are too few for a pass.", "A lower arrangement may exist. A fragment that is no step's reactant has seldom had such a start.", "Of 161 random states and tops on covered faces, a search twice as long from another seed found one lower by over 0.1 eV for 29 (18%), by 1.12 eV at most, and only a higher one for 25. It found one for 1 of the 2 that had none.", "In 14 random cases with no spin in the narrower cells, VASP's r²SCAN+rVV10 gave the saddles' heights over their two ends within 0.008 eV of this program's on average (1.0% of their mean size), and 0.04 eV at worst."], "outcome": "On the lowest proposed path DFT couldn't converge this step's saddle, so the barrier is only an estimate, which may be too high or too low. The top is no stationary point: DFT relaxed it with its reacting coordinates held where PET-MAD's path was highest, and with springs on any other bond within the adsorbate that was about to part. ", "top_above_the_reactants_eV": {"clean": {"rev-vdW-DF2": 0.31, "r²SCAN+rVV10": 0.29, "optB88-vdW": 0.35, "RPBE": 0.32}}, "top_above_the_free_molecule_eV": {"clean": {"rev-vdW-DF2": -0.84, "r²SCAN+rVV10": -0.94, "optB88-vdW": -0.67, "RPBE": 0.23}}, "top_above_the_products_eV": {"clean": {"rev-vdW-DF2": 1.11, "r²SCAN+rVV10": 1.18, "optB88-vdW": 1.06, "RPBE": 0.85}}, "reaction_energy_eV": {"covered": {"rev-vdW-DF2": 0.56, "r²SCAN+rVV10": 0.52, "optB88-vdW": 0.69, "RPBE": 1.47, "range": "0.95 eV, 117% of their mean size (0.17 eV without RPBE)", "signs": "agree"}, "clean": {"rev-vdW-DF2": -0.8, "r²SCAN+rVV10": -0.89, "optB88-vdW": -0.71, "RPBE": -0.53}}, "in_rev-vdW-DF2": {"apart": {"Si3H8*": "it lies clear of the slab", "H*": "H to 1 Si and 1 Ta", "SiH3SiHSiH3*": "Si to 1 Si"}, "at_the_top": {"bonds_to_the_slab_Å": {"Si5–Si(s)": [2.57], "H7–Si(s)": [1.61]}, "own_bonds_Å": {"Si1–H2": 1.49, "Si1–H3": 1.49, "Si1–H4": 1.5, "Si1–Si5": 2.39, "Si5–H6": 1.5, "Si5–H7": 1.81, "Si5–Si8": 2.38, "Si8–H9": 1.48, "Si8–H10": 1.5, "Si8–H11": 1.5}, "bader_charge_e": -0.28, "bader_charges_e": {"Si1": 1.97, "Si5": 0.73, "Si8": 2.05}, "work_function_eV": {"the_layer_alone": 5.26, "with_it": 4.85}, "wavenumbers_cm-1": "742i 63 66 86 105 122 132 162 182 251 373 398 440 474 499 530 609 626 715 825 848 901 909 915 919 1424 2100 2129 2136 2141 2157 2172 2204", "to_the_nearest_spectators_Å": ["H9–Br(l) 2.84", "Si8–Br(l) 3.38", "Si8–Br(l) 3.45"], "structure_Å": "Si1 0.00 0.00 3.79; H2 -1.15 0.80 3.27; H3 1.21 0.87 3.87; H4 -0.35 -0.49 5.16; Si5 0.53 -1.96 2.54; H6 -0.70 -2.81 2.61; H7 0.01 -0.85 1.20; Si8 2.12 -2.86 4.06; H9 3.44 -3.30 3.55; H10 2.33 -1.80 5.09; H11 1.40 -4.01 4.69; Si(s) 0.47 -1.80 -0.02; Br(l) 4.47 -3.18 0.91; Br(l) 2.07 -5.27 1.69; Br(l) 4.02 -0.36 2.64"}}, "notes": ["Si3H8* is bound differently on the clean face (Si to 1 Si and 2 Ta; H to 1 Ta (×2)), so the two faces' values are of unlike states.", "In RPBE the reactant lies above the free molecule at this structure, so barriers and rates from that state mean little there."], "doubts": ["Some of these results are doubtful; see the notes after them."], "notes_on_the_results": {"doubts": ["In rev-vdW-DF2 3 of 6 starts of Si3H8* didn't stay as they were. The lowest of those moved an atom of the surface by 2.1 Å, 0.84 eV above the given state.", "On PET-MAD 35 of 112 starts of Si3H8* broke up, so it may split where it reaches the slab, as most of those starts put it in a ready hole in the layer. Its state is only the lowest that stayed whole.", "In rev-vdW-DF2 3 of 4 starts of Si3H8* on the clean face didn't stay as they were. The lowest of those became SiH3SiH2* + SiH2* + H*, 0.81 eV below the given state, which may be short-lived.", "On PET-MAD 12 of 48 starts of Si3H8* on the clean face broke up, so it may split as it lands. Its state is only the lowest that stayed whole.", "H*, with the layer, moves an atom of the slab by about 1.39 Å, so it doesn't simply lie on the face as that was cut.", "SiH3SiHSiH3*, with the layer, moves an atom of the slab by about 1.18 Å, so it doesn't simply lie on the face as that was cut.", "In rev-vdW-DF2 1 of 3 starts of SiH3SiHSiH3* didn't stay as they were. The lowest of those moved an atom of the surface by 2.0 Å, 0.52 eV below the given state, which may be short-lived.", "In rev-vdW-DF2 1 of 5 starts of SiH3SiHSiH3* on the clean face didn't stay as they were. The lowest of those became SiH3SiH* + SiH3*, 0.28 eV below the given state, which may be short-lived.", "The top, with the layer, moves an atom of the slab by about 1.97 Å, so it doesn't simply lie on the face as that was cut."]}, "run_times": ["a search for a fragment's layers with the learned potential PET-MAD (109 atoms): 3,110 s on 16 vCPUs (AMD EPYC).", "anneals by molecular dynamics, and relaxations with a learned potential, and not DFT (99 atoms): 97 s on one shared H100.", "relaxations with a learned potential, and not DFT (99 atoms): 2 s on one shared H100.", "rev-vdW-DF2 relaxation of a slab in our DFT code, 5 runs (99 atoms): 123 to 161 s each on 16 vCPUs (AMD EPYC, Intel Xeon).", "rev-vdW-DF2 single point on a slab in our DFT code, with a search for lower electronic states, 4 runs (99 to 110 atoms): 35 to 473 s each on 16 vCPUs (AMD EPYC, Intel Xeon).", "a search for a fragment's poses with the learned potential PET-MAD (98 atoms): 548 s on 16 vCPUs (AMD EPYC).", "a search for a step's saddles with the learned potential PET-MAD, 2 runs (98 to 110 atoms): 2,626 to 2,921 s each on 16 vCPUs (AMD EPYC).", "a search for a fragment's poses among spectators with the learned potential PET-MAD (110 atoms): 2,400 s on 16 vCPUs (Intel Xeon).", "rev-vdW-DF2 search for a saddle and its ends in our DFT code, with the learned potential PET-MAD choosing the steps (110 atoms): 1,880 s on 16 vCPUs (Intel Xeon).", "r²SCAN+rVV10 single point on a slab in our DFT code, with a search for lower electronic states, 2 runs (99 to 110 atoms): 319 to 790 s each on 16 vCPUs (Intel Xeon).", "optB88-vdW single point on a slab in our DFT code, with a search for lower electronic states, 2 runs (99 to 110 atoms): 145 to 150 s each on 16 vCPUs (Intel Xeon).", "RPBE single point on a slab in our DFT code, with a search for lower electronic states, 2 runs (99 to 110 atoms): 66 to 121 s each on 16 vCPUs (AMD EPYC, Intel Xeon).", "rev-vdW-DF2 force constants of an adsorbate by finite differences in our DFT code, 2 runs (110 atoms): 856 to 1,516 s each on 16 vCPUs (Intel Xeon)."]}